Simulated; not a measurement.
{"formula": "Hg2Ni2OF6", "space_group": "Fd-3m", "property": "Bader charges", "method": {"name": "r²SCAN+U (U = 2.4 eV on Ni), with Bader's analysis of the density", "program": "our DFT code", "known_error": "In our tests on over 100 crystals, our DFT code's and VASP's mean charges of an element differed by 0.01 e in the median, and by about 0.3 e at most, in perchlorates, where our DFT code's match a calculation with all the electrons."}, "notes": ["A Bader charge is not an oxidation state: in a salt it's usually smaller, and in an alloy it also counts how the atoms share the space.", "Our own script averages the atoms' charges, and gives any maximum of the density on a bond between two like atoms of a non-metal or metalloid to those atoms.", "The values leave out spin–orbit coupling.", "The remaining notes are on the crystal's structure and ground state.", "In our tests on five chlorides and bromides, the gap in r²SCAN with a U was up to 1.5 eV too narrow. We have tested no fluoride, whose gap may be several eV too narrow.", "With spin–orbit coupling a gap in r²SCAN+U is usually too narrow, so it needn't be nearer the real one than the gap without.", "r²SCAN+U can choose the wrong magnetic order, or give one to a crystal that really has none."], "structure": {"origin_choice": 2, "cell": {"a": 10.363}, "sites": [["Hg", "16c", 0, 0, 0], ["Ni", "16d", 0.5, 0.5, 0.5], ["O", "8a", 0.125, 0.125, 0.125], ["F", "48f", 0.426, 0.125, 0.125]], "relaxed_in": "r²SCAN+U (U = 2.4 eV on Ni)", "starting_structure": "a measured one from the Crystallography Open Database"}, "values": {"mean_charges_e": {"Hg": 1.22, "Ni": 1.5, "O": -0.94, "F": -0.75}, "mean_basin_volumes_Å3": {"Hg": 18.2, "Ni": 8.6, "O": 13.1, "F": 12.1}}, "ground_state": {"method": "r²SCAN+U", "program": "our DFT code", "energy_above_hull_meV_per_atom": 0, "magnetic_order": "antiferromagnetic"}, "run_times": {"this_property": ["Our DFT code, r²SCAN+U single point with Bader charges (22 atoms, 5×5×5 k-mesh, spin-polarised): 41 s on 16 vCPUs (AMD EPYC)."]}}